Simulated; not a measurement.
{"formula": "Li2CuFeO4", "space_group": "P2/m", "property": "orbital make-up of the electronic states", "method": {"name": "r²SCAN+U (U = 3 eV on Cu and 2.5 eV on Fe), with Löwdin's projections of the states", "program": "our DFT code", "known_error": "In our tests on eleven compounds of Cr to Ni, VASP's U, which acts on other orbitals than our DFT code's, gave the d states 1 to 9 points more of the valence edge, in one made the lowest empty state another band's, and moved the d states' centre up by up to 0.4 eV and the anion's p down by up to 0.6 in the five where those were compared, while another choice of orbitals often changes a share by 10 to 60% of itself."}, "notes": ["Our DFT code projects the states on free atoms' orbitals, made orthogonal by Löwdin's method, and our own script averages over energy, so counts and shares are approximate.", "A shell's centre is the mean energy of the middle 80% of its filled states, over all its element's atoms, and its marks are the means around their 10% and 90% points. Its count includes its share of the bonds, so a formally empty shell has one too.", "What a shell has below the lowest energy that is counted, as in the 2s bands of N, O and F, is left out, so its count can be short.", "Energies are from the valence-band top, and states are counted down to −12 eV. A shell may have gaps between its marks, so its centre is a mean and needn't be a level. Weight in a distant band can pull a mark far out, and the centre too.", "The U lowers the filled states of the shell that it acts on and raises the empty ones, so these figures depend on its size.", "The shares of the highest filled and the lowest empty state are means over any states that are degenerate with them. Those within 0.3 eV can differ, since a flatter band nearby can outweigh that state.", "The rest of the states lies in shells that aren't named, such as most elements' outer s, or in no orbital, as between the atoms. Most metals' empty p shells aren't projected on, so their neighbours' counts and shares take in part of that weight.", "The remaining notes are on the crystal's structure and ground state.", "In our tests on ten oxides and oxychlorides of divalent Cu, the gap in r²SCAN with a U missed measured ones by 0.4 eV on average, and was from 1.0 too narrow to 0.4 too wide.", "r²SCAN+U can choose the wrong magnetic order, or give one to a crystal that really has none.", "Where Cu is beyond divalent, the gap and the moments can be false: r²SCAN with a U gave both to LaCuO₃, whose films are paramagnetic metals (Wang et al., arXiv:2504.07369, 2025)."], "caution": "The crystal's structure or ground state is in some doubt; see the notes after the results.", "values": {"filled_shells": {"Cu 3d": {"electrons_per_atom": 9.0, "centre_eV": -5.06, "lower_mark_eV": -6.8, "upper_mark_eV": -2.6}, "Fe 3d": {"electrons_per_atom": 5.7, "centre_eV": -5.7, "lower_mark_eV": -7.2, "upper_mark_eV": -1.9}, "O 2p": {"electrons_per_atom": 5.2, "centre_eV": -2.89, "lower_mark_eV": -5.8, "upper_mark_eV": -0.9}}, "shares_within_0.3_eV_of_the_valence_band_top_percent": {"O 2p": 79, "Fe 3d": 18, "Cu 3d": 2, "the rest": 2}, "shares_within_0.3_eV_of_the_conduction_band_bottom_percent": {"Cu 3d": 45, "O 2p": 44, "Fe 3d": 5, "the rest": 5}, "shares_of_the_highest_filled_state_percent": {"O 2p": 80, "Fe 3d": 17, "Cu 3d": 2, "the rest": 1}, "shares_of_the_lowest_empty_state_percent": {"Cu 3d": 49, "O 2p": 38, "Fe 3d": 6, "the rest": 7}}, "structure": {"cell": {"a": 5.039, "b": 2.925, "c": 5.097, "beta": 109.34}, "sites": [["Li", "1a", 0, 0, 0], ["Li", "1e", 0.5, 0.5, 0], ["Cu", "1f", 0, 0.5, 0.5], ["Fe", "1g", 0.5, 0, 0.5], ["O", "2m", 0.2399, 0, 0.7302], ["O", "2n", 0.2548, 0.5, 0.2672]], "relaxed_in": "r²SCAN+U (U = 3 eV on Cu and 2.5 eV on Fe)", "starting_structure": "a calculated one from the Alexandria database"}, "ground_state": {"method": "r²SCAN+U", "program": "our DFT code", "energy_above_hull_meV_per_atom": 25, "magnetic_order": "antiferromagnetic"}, "notes_on_the_results": {"notes": ["The remaining notes are on the crystal's structure and ground state.", "Another structure of this formula, one from the Materials Project in space group I-4m2, lies 6 meV per atom below the crystal."]}, "run_times": {"this_property": ["Our DFT code, r²SCAN+U single point with density of states (16 atoms, 180 k-points, 1,254-point k-mesh for the density of states, spin-polarised): 60 s on 16 vCPUs (Intel Xeon)."]}}